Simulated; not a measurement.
{"formula": "CsAg2SnCl8", "space_group": "P-1", "property": "Bader charges", "method": {"name": "r²SCAN+rVV10, with Bader's analysis of the density", "program": "our DFT code", "known_error": "In our tests on over 100 crystals, our DFT code's and VASP's mean charges of an element differed by 0.01 e in the median, and by about 0.3 e at most, in perchlorates, where our DFT code's match a calculation with all the electrons."}, "notes": ["Sites are numbered by element in the order of the structure's list, and are given only where an element's atoms differ by 0.05 e or more.", "A Bader charge is not an oxidation state: in a salt it's usually smaller, and in an alloy it also counts how the atoms share the space.", "Our own script averages the atoms' charges, and gives any maximum of the density on a bond between two like atoms of a non-metal or metalloid to those atoms.", "The values leave out spin–orbit coupling.", "The remaining notes are on the crystal's structure and ground state.", "r²SCAN+rVV10 can choose the wrong magnetic order, or give one to a crystal that really has none."], "caution": "The crystal's structure or ground state is in some doubt; see the notes after the results.", "values": {"mean_charges_e": {"Cs": 0.89, "Ag": 0.73, "Sn": 2.14, "Cl": -0.56}, "charges_of_unlike_sites_e": {"Cl1": -0.63, "Cl2": -0.58, "Cl3": -0.55, "Cl4": -0.49}, "mean_basin_volumes_Å3": {"Cs": 37.5, "Ag": 19.4, "Sn": 12.3, "Cl": 29.7}}, "structure": {"cell": {"a": 6.46, "b": 6.614, "c": 7.974, "alpha": 82.83, "beta": 84.72, "gamma": 86.81}, "sites": [["Cs", "1a", 0, 0, 0], ["Ag", "2i", 0.4632, 0.5151, 0.2098], ["Sn", "1g", 0, 0.5, 0.5], ["Cl", "2i", 0.0797, 0.547, 0.7866], ["Cl", "2i", 0.1947, 0.796, 0.3815], ["Cl", "2i", 0.3238, 0.2871, 0.4717], ["Cl", "2i", 0.4836, 0.2206, 0.0314]], "relaxed_in": "r²SCAN+rVV10", "starting_structure": "a calculated one from the Alexandria database"}, "ground_state": {"method": "r²SCAN+rVV10", "program": "our DFT code", "energy_above_hull_meV_per_atom": 51, "magnetic_order": "antiferromagnetic"}, "notes_on_the_results": {"notes": ["The basins leave out 3% of the cell, where the density is under 0.001 electrons per bohr³.", "The remaining notes are on the crystal's structure and ground state.", "The crystal's relaxation moved far from the starting structure.", "In r²SCAN+rVV10, a gap as narrow as this crystal's is often half the real one, or less."]}, "run_times": {"this_property": ["Our DFT code, r²SCAN+rVV10 single point with Bader charges (24 atoms, 144 k-points, spin-polarised): 4.3 min on 16 vCPUs (Intel Xeon)."]}}